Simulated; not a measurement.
{"formula": "Cs2Li2ZnF6", "space_group": "R-3m", "property": "relaxed structure and formation energy", "method": {"name": "r²SCAN", "program": "dft", "known_error": "On oxides and halides in our tests, it missed measured formation enthalpies by 0.07 eV per atom and volumes by 1% on average. Its competing phases and elements may have used any of our builds. Put on one zero, their energies agreed within 0.13 meV per atom in nine of ten, but about one magnetic run in fifty ended in another state."}, "notes": ["The hull is built from a list of measured and predicted phases of these elements, in the same method. Most of those were relaxed by a learned potential and then loosely by DFT, which in a few left the potential's cell as it was.", "The formation energy is relative to bcc Cs, bcc Li, hcp Zn and F₂ molecules.", "Our list of phases has no other structure of this formula, so none was compared.", "The gap of a halide in r²SCAN is typically 25 to 35% too narrow, by our tests."], "values": {"formation_energy_eV_per_atom": -2.896, "energy_above_hull_meV_per_atom": 64, "cohesive_energy_eV_per_atom": 3.92, "band_gap_eV": 6.21, "gap_is_direct": true, "least_direct_gap_eV": 6.21, "density_g_per_cm3": 4.32, "volume_Å3_per_atom": 16.04, "magnetic_order": "none", "dimensions_of_bonding": 3, "is_polar": false, "nearest_neighbours_Å": {"Li–F": 1.78, "Zn–F": 2.06, "Cs–F": 3.07}, "neighbours": {"Cs": "9 F (6 at 3.07 and 3 at 3.12 Å) and 1 Li at 3.13 Å [3 more F at 3.56 Å]", "Li": "3 F at 1.78 Å [LiF₃ trigonal plane]", "Zn": "6 F at 2.06 Å [ZnF₆ octahedron]", "F": "1 Li at 1.78 Å, 1 Zn at 2.06 Å and 3 Cs (2 at 3.07 and 1 at 3.12 Å)"}, "shortest_distances_of_other_pairs_Å": {"Li–Li": 3.23, "Li–Zn": 3.67, "Cs–Zn": 3.83, "Cs–Cs": 3.96}, "lowest_mixture_of_other_formulas": [{"formula": "Cs2ZnF4", "space_group": "I4/mmm", "share_of_atoms": 0.636, "formation_energy_eV_per_atom": -2.839, "structure_is_by_analogy": true}, {"formula": "LiF", "space_group": "Fm-3m", "share_of_atoms": 0.364, "formation_energy_eV_per_atom": -3.171, "structure_is_from": "the Materials Project"}], "energy_above_that_mixture_meV_per_atom": 64}, "structure": {"cell": {"a": 5.973, "c": 17.138}, "sites": [["Cs", "6c", 0, 0, 0.2232], ["Li", "6c", 0, 0, 0.4059], ["Zn", "3a", 0, 0, 0], ["F", "18h", 0.1616, 0.8384, 0.0698]], "relaxed_in": "r²SCAN", "before_relaxation": {"source": "a calculated one from the Alexandria database", "space_group": "C2/m", "cell": {"a": 10.538, "b": 6.059, "c": 6.727, "beta": 119.19}, "sites": [["Cs", "4i", 0.2194, 0, 0.6649], ["Li", "4i", 0.4074, 0, 0.213], ["Zn", "2a", 0, 0, 0], ["F", "4i", 0.2289, 0, 0.1908], ["F", "8j", 0.0037, 0.2419, 0.7812]]}}, "notes_on_the_results": {"notes": ["DFT reaches this structure both by itself and after a learned potential has taken the relaxation's first steps. No distortion of lower symmetry was looked for, except any that an order of spins or orbitals brings, so the crystal may be unstable against one.", "The crystal's relaxation began in space group C2/m with 11 atoms in the primitive cell, and ended within 0.03 Å of the higher symmetry of space group R-3m.", "Through its 3 F, Li shares corners with 3 Zn. Through its 6 F, Zn shares corners with 6 Li. That count leaves out Cs.", "No moments survive from a start with parallel spins.", "The band gap is direct, at Γ. The valence bands are as high at the zone-boundary point k = (0, 0.5, 1), to within 0.01 eV. Here k is in the reciprocal axes of the conventional cell."]}, "run_times": {"relaxation_and_ground_state": ["The learned potential PET-MAD, first guess at the structure, which DFT may not use (11 atoms): 17 s on 4 vCPUs (AMD EPYC).", "r²SCAN single point, 2 runs (11 atoms, spin-polarised): 22 s (48 k-points) and 24 s (60 k-points) on 4 vCPUs (Intel Xeon).", "r²SCAN relaxation, 2 runs (11 atoms): 13 s (36 k-points, 5 steps) and 30 s (60 k-points, 9 steps) on 4 vCPUs (Intel Xeon).", "r²SCAN relaxation (11 atoms, 240 k-points, 2 steps): 6 s on 16 vCPUs (Intel Xeon).", "r²SCAN single point with band energies, 2 runs (11 atoms, 60 k-points): 13 s (bands at 40 k-points) and 21 s (bands at 86 k-points) on 4 vCPUs (Intel Xeon).", "Together these used 11 vCPU-minutes."]}}